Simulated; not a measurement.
{"series": "Guests put into the same voids of amorphous WN, in which only the guest changes", "guest": "Ge", "host": "amorphous WN", "what": "One extra Ge atom, put in turn into each cell's roomiest void and the roomiest that lies 4.5 Å or more from that, and the lowest way that was found out of the place in which it comes to rest. That can be the site of a host atom, which it has pushed away. These are single hops, often uphill or with neighbours moving too, and not a path across the film.", "method": "Plane-wave PAW DFT in our DFT code, in neutral cells at the host's own lattice, with a Gaussian smearing of 0.1 eV and no vibrational terms. r²SCAN relaxed the atoms to about 0.025 eV/Å, and ran climbing-image elastic bands to 0.06, at the one k-point (¼, ¼, ¼) and without the program's default test that a top has only one unstable direction. Its energies are single points with a search for lower electronic states, on a shifted 2×2×2 mesh, with a smooth cutoff centred on 510 eV, and are extrapolated to no smearing. PBEsol and RPBE have the same structures, scaled to the host's volume in that functional, with no relaxation or search of their own, so a very low barrier can come out negative. They start from r²SCAN's state, or for a foreign guest from V to Ni afresh, with a moment on it.", "search": "The learned potential PET-MAD-S 1.6 let the guest fall, up to six times, to any lower state that it found within 2 Å or behind a barrier under 0.3 eV. It then pulled it in up to 16 directions until it rested in a well 2 Å or more away, and relaxed up to six of those paths. r²SCAN ran up to four of the lowest. From r²SCAN's start, another learned potential then made bands to up to 32 points around the guest, and r²SCAN ran up to three of the lowest. Where r²SCAN met a lower start, both searches proposed again from there, for up to six rounds in all. r²SCAN's lowest band from the last start that moves the guest 1.8 Å or more is given, with any that ends in a well preferred. In 1 of the voids a like guest's result pointed to a much lower path or site, so its path, or its whole structure with this guest in its place, was tried too, with more rounds from any lower start. ", "definitions": "The solution energy is the cell's with the guest, less the host's and that of an atom of the guest's element. Where the host relaxed to a lower state once the guest was taken out, that state is the reference (host_settled_by_eV). The barrier is the path's top over its start, and the top over the element is the sum of those two. Any settling of the glass along the path counts in its top and end. An element's reference is its crystal, relaxed in each functional: diamond-type Ge. A rate is (kT/h) exp(−barrier/kT), with that prefactor assumed, for a guest that is already at the start. It ignores the hop back, and so is no rate of diffusion. Neighbours lie within 0.45 Å of the sum of the two covalent radii. Charges and volumes are Bader's, and are null where the program warned of unstable basins at or beside the guest, and for Be, whose charges proved erratic. Moments are Hirshfeld's, and in a host that is otherwise no magnet a small one on the cell alone may be an artefact. atoms_near lists those within 3.6 Å of the guest, by their x, y and z from it in Å. band is at the one k-point, and gives each image's distance of the guest from its start in Å, and its energy in eV. Of the other bands, an unfinished one was usually stopped as too high, so its top is no saddle, and one to no well ends under 0.05 eV below its top. band's_warnings are the program's own codes. estimated_change_at_a_relaxed_volume_eV comes from the pressures and the bulk modulus, and isn't included in any value.", "lab_check": "This missed its check. It rests on three loose measurements of Cu's activation energy, with a mark of 25% on average. The last probably includes the energy of solution, and our mean top over the element is 58% under it. We found no value that we could use for amorphous Ta–N, Ta–Si–N, Ti–Si–N, W–N or a carbide. In 32 scored cases in metallic glasses the same barrier was on average 53% off, and too low in all. So these single hops' barriers and rates shouldn't be taken for those of long-range diffusion. No solution energy was checked.", "known_errors": "Sites differ, so in nitrides and carbides a case's mean solution energy has a standard error of about 0.24 eV (34% of its typical size), and its mean barrier one of 0.23 eV (18%). In other hosts those are 0.16 eV (26%) and 0.18 eV (16%). A missed path leaves a barrier too high, and a missed site leaves a solution energy too high and usually its barrier too low. A settling of the glass that no run exposed counts as binding, and leaves a solution energy too low. The later rounds of the search lowered the first round's top by over 0.1 eV in 161 of 791 voids. In 5% of hops the motion across the top is chiefly the host's, so the barrier of the guest's own step may differ. In 15 cases, a search twice as hard from another seed moved 90 solution energies by a mean of 0.24 eV (31% of their mean size): 22 down and 14 up by over 0.1 eV, and at worst by 2.0. It moved 88 barriers by a mean of 0.29 eV (22% of their mean size): 22 down and 24 up by over 0.1 eV, and at worst by 2.5. It moved those 15 cases' mean barriers by a mean of 0.16 eV (12% of their mean size). Going from the one k-point to the mesh moved 1309 barriers of voids and vacancies by a mean of 0.05 eV (5% of their mean size), and a 3×3×3 mesh then moved 16 voids' barriers by a mean of 0.02 eV (1% of their mean size). VASP's r²SCAN, on the same structures, differed from 23 barriers by a mean of 0.005 eV (0.5% of their mean size). The test of a top's order left 13 voids' barriers unchanged, 12 of them in metallic glasses. Three more, in trial cells of nitrides, gave no comparison, as the repeat found a lower start. No larger cell was tried.", "the_host": {"cells": "3 periodic cells with no surface, chosen from four or five for a low energy and no strong Bragg peak, though so small a cell can be partly ordered or demixed. Learned potentials quenched them from the melt (NEP89, under 1 GPa, at about 200 and 500 K/ps; PET-MAD-S 1.6 at about 300 K/ps), with springs to keep hot anions from pairing. The learned PET-MAD-S 1.6 annealed each briefly and kept whichever of 360 or more local disturbances, swaps of unlike atoms among them, lowered it, and r²SCAN relaxed it to about zero stress. Such a glass can still settle further, and a deposited film can be more porous, less pure or crystalline.", "atoms_in_a_cell": {"N": 56, "W": 56}, "in_r²SCAN_without_spin": {"density_g_cm3": 14.01, "one_cell's_rough_bulk_modulus_GPa": 280, "states_at_the_Fermi_level_per_eV_and_atom": 0.3, "mean_Bader_charges_e": {"N": -1.47, "W": 1.47}}}, "over_the_voids": {"solution_energy_eV": {"count": 6, "mean": {"PBEsol": 0.86, "RPBE": 1.39}, "r²SCAN's_range": [-0.41], "r²SCAN's_standard_error": 0.4, "methods'_agreement_beyond_0.05_eV": {"on_each_member's_sign": {"agree": 6, "disagree": 0}, "on_each_pair's_order": {"agree": 15, "disagree": 0}}}, "barrier_eV": {"count": 6, "mean": {"PBEsol": 1.42, "RPBE": 1.44}, "r²SCAN's_range": [2.14], "r²SCAN's_standard_error": 0.18, "methods'_agreement_beyond_0.05_eV": {"on_each_member's_sign": {"agree": 6, "disagree": 0}, "on_each_pair's_order": {"agree": 14, "disagree": 0}}}, "top_over_the_element_eV": {"count": 6, "mean": {"r²SCAN": 2.88, "PBEsol": 2.28, "RPBE": 2.84}, "r²SCAN's_range": [1.74], "r²SCAN's_standard_error": 0.3, "methods'_agreement_beyond_0.05_eV": {"on_each_member's_sign": {"agree": 6, "disagree": 0}, "on_each_pair's_order": {"agree": 13, "disagree": 2}}}}, "voids": [{"cell": 1, "solution_energy_eV": {"r²SCAN": 1.65, "PBEsol": 1.27, "RPBE": 1.76}, "end_over_start_eV": {"PBEsol": 1.28, "RPBE": 1.27}, "log10_of_the_hop's_rate_per_s": {"100 °C": {"r²SCAN": -13.8, "PBEsol": -11.4, "RPBE": -12.6, "spread": 2.4}, "400 °C": {"r²SCAN": -1.6, "PBEsol": -0.3, "RPBE": -1.0, "spread": 1.3}}, "in_r²SCAN": {"start's_distance_from_the_void_Å": 1.1, "at_the_start": {"neighbours": {"W": {"count": 7, "shortest_Å": 2.58, "mean_Å": 2.79}}, "charge_e": -0.17, "volume_Å³": 16.6, "moment_μB": 0.0}, "host_atoms_displaced_over_1_Å_at_the_start": {"N": 1}, "rise_in_the_cell's_pressure_on_insertion_GPa": 2.24, "estimated_change_at_a_relaxed_volume_eV": {"solution_energy": -0.07, "barrier": 0.0}, "at_the_top": {"neighbours": {"N": {"count": 3, "shortest_Å": 1.84, "mean_Å": 2.17}, "W": {"count": 5, "shortest_Å": 2.63, "mean_Å": 2.78}}, "charge_e": 0.64, "volume_Å³": 14.3, "moment_μB": 0.0}, "moving_most_across_the_top": "the guest", "at_the_end": {"neighbours": {"N": {"count": 1, "shortest_Å": 1.82, "mean_Å": 1.82}, "W": {"count": 5, "shortest_Å": 2.43, "mean_Å": 2.82}}, "charge_e": 0.61, "volume_Å³": 13.8, "moment_μB": 0.0}, "jump_Å": 3.17, "neighbours_left_behind": 6, "other_atoms_that_moved_over_1_Å": ["N 1.1"], "band": [[0.0, 0.0], [0.2, 0.42], [0.5, 0.78], [1.1, 1.08], [1.6, 1.37], [2.0, 1.36], [2.3, 1.88], [2.6, 1.61], [3.0, 1.36], [3.2, 1.23]], "other_bands'_tops_eV": ["1.97 (to no well)", "3.66 (unfinished)", "5.13 (unfinished)"], "proposed_paths_that_gave_no_band": 2, "moved_with_spin": false, "rise_in_the_cell's_pressure_from_start_to_top_GPa": 0.03}}, {"cell": 1, "end_over_start_eV": {"PBEsol": 1.23, "RPBE": 1.06}, "log10_of_the_hop's_rate_per_s": {"100 °C": {"r²SCAN": -5.4, "PBEsol": -6.4, "RPBE": -3.4, "spread": 3.0}, "400 °C": {"r²SCAN": 3.0, "PBEsol": 2.5, "RPBE": 4.1, "spread": 1.6}}, "in_r²SCAN": {"start's_distance_from_the_void_Å": 0.2, "at_the_start": {"neighbours": {"N": {"count": 3, "shortest_Å": 1.91, "mean_Å": 1.94}, "W": {"count": 8, "shortest_Å": 2.6, "mean_Å": 2.89}}, "charge_e": 1.17, "volume_Å³": 9.9, "moment_μB": 0.0}, "host_atoms_displaced_over_1_Å_at_the_start": {}, "rise_in_the_cell's_pressure_on_insertion_GPa": 1.48, "estimated_change_at_a_relaxed_volume_eV": {"solution_energy": -0.03, "barrier": -0.07}, "at_the_top": {"neighbours": {"N": {"count": 1, "shortest_Å": 1.83, "mean_Å": 1.83}, "W": {"count": 5, "shortest_Å": 2.46, "mean_Å": 2.74}}, "charge_e": 0.68, "volume_Å³": 13.4, "moment_μB": 0.0}, "moving_most_across_the_top": "the guest", "at_the_end": {"neighbours": {"N": {"count": 3, "shortest_Å": 1.95, "mean_Å": 2.14}, "W": {"count": 6, "shortest_Å": 2.41, "mean_Å": 2.73}}, "charge_e": 0.7, "volume_Å³": 12.0, "moment_μB": 0.0}, "jump_Å": 3.3, "neighbours_left_behind": 7, "other_atoms_that_moved_over_1_Å": ["N 1.9"], "band": [[0.0, 0.0], [0.3, 0.93], [0.2, 0.17], [0.4, 0.01], [0.5, 0.16], [1.3, 0.85], [1.7, 0.87], [2.6], [3.1, 1.07], [3.3, 0.96]], "band's_warnings": ["neb_end_point"], "other_bands'_tops_eV": ["1.47 (unfinished)", "2.29 (unfinished)", "2.41 (unfinished)"], "moved_with_spin": false, "rise_in_the_cell's_pressure_from_start_to_top_GPa": 1.22}}, {"cell": 2, "doubts": ["Some of these results are doubtful; see the notes after them."], "barrier_eV": {"PBEsol": 0.76, "RPBE": 0.89}, "end_over_start_eV": {"PBEsol": 0.65, "RPBE": 0.9}, "log10_of_the_hop's_rate_per_s": {"100 °C": {"r²SCAN": -2.2, "PBEsol": 2.6, "RPBE": 0.8, "spread": 4.8}, "400 °C": {"r²SCAN": 4.8, "PBEsol": 7.4, "RPBE": 6.5, "spread": 2.6}}, "in_r²SCAN": {"start's_distance_from_the_void_Å": 0.5, "at_the_start": {"neighbours": {"N": {"count": 3, "shortest_Å": 2.02, "mean_Å": 2.03}, "W": {"count": 5, "shortest_Å": 2.76, "mean_Å": 2.85}}, "charge_e": 1.12, "volume_Å³": 12.2, "moment_μB": 0.0}, "host_atoms_displaced_over_1_Å_at_the_start": {}, "rise_in_the_cell's_pressure_on_insertion_GPa": 1.39, "estimated_change_at_a_relaxed_volume_eV": {"solution_energy": -0.04, "barrier": 0.02}, "at_the_top": {"neighbours": {"N": {"count": 3, "shortest_Å": 1.96, "mean_Å": 2.11}, "W": {"count": 4, "shortest_Å": 2.66, "mean_Å": 2.88}}, "charge_e": 1.17, "volume_Å³": 12.4, "moment_μB": 0.0}, "moving_most_across_the_top": "the guest", "at_the_end": {"neighbours": {"N": {"count": 2, "shortest_Å": 2.05, "mean_Å": 2.06}, "W": {"count": 4, "shortest_Å": 2.69, "mean_Å": 2.78}}, "charge_e": 0.63, "volume_Å³": 15.8, "moment_μB": 0.0}, "jump_Å": 2.31, "neighbours_left_behind": 7, "other_atoms_that_moved_over_1_Å": [], "band": [[0.0, 0.0], [0.2, 0.17], [0.7, 0.53], [1.0], [1.4, 1.04], [2.0, 1.17], [2.2, 1.15], [2.3, 1.07]], "band's_warnings": ["neb_end_point"], "other_bands'_tops_eV": ["0.99 (to no well)", "1.46 (unfinished)", "1.70 (unfinished)", "1.74 (unfinished)", "1.77 (unfinished)"], "moved_with_spin": false, "rise_in_the_cell's_pressure_from_start_to_top_GPa": -0.37}, "notes_on_the_results": {"doubts": ["The end lies under 0.05 eV below the top, on the band or in the single points, so the guest may fall straight back."]}}, {"cell": 2, "solution_energy_eV": {"r²SCAN": -0.41, "PBEsol": -0.66, "RPBE": -0.26}, "barrier_eV": {"r²SCAN": 2.14, "PBEsol": 1.94, "RPBE": 1.98}, "top_over_the_element_eV": {"r²SCAN": 1.74, "PBEsol": 1.28, "RPBE": 1.72}, "end_over_start_eV": {"r²SCAN": 1.99, "PBEsol": 1.94, "RPBE": 1.93}, "log10_of_the_hop's_rate_per_s": {"100 °C": {"r²SCAN": -16.0, "PBEsol": -13.3, "RPBE": -13.9, "spread": 2.7}, "400 °C": {"r²SCAN": -2.9, "PBEsol": -1.4, "RPBE": -1.7, "spread": 1.5}}, "in_r²SCAN": {"start's_distance_from_the_void_Å": 0.8, "at_the_start": {"neighbours": {"W": {"count": 6, "shortest_Å": 2.41, "mean_Å": 2.64}}, "charge_e": -0.28, "volume_Å³": 17.1, "moment_μB": 0.0}, "host_atoms_displaced_over_1_Å_at_the_start": {"N": 3, "W": 5}, "rise_in_the_cell's_pressure_on_insertion_GPa": 3.26, "estimated_change_at_a_relaxed_volume_eV": {"solution_energy": -0.18, "barrier": 0.06}, "at_the_top": {"neighbours": {"N": {"count": 1, "shortest_Å": 2.05, "mean_Å": 2.05}, "W": {"count": 7, "shortest_Å": 2.41, "mean_Å": 2.74}}, "charge_e": 0.24, "volume_Å³": 14.5, "moment_μB": 0.0}, "moving_most_across_the_top": "W, 3.0 Å from the guest", "at_the_end": {"neighbours": {"N": {"count": 3, "shortest_Å": 2.02, "mean_Å": 2.13}, "W": {"count": 7, "shortest_Å": 2.45, "mean_Å": 2.76}}, "charge_e": 0.58, "volume_Å³": 13.0, "moment_μB": 0.0}, "jump_Å": 2.37, "neighbours_left_behind": 3, "other_atoms_that_moved_over_1_Å": [], "band": [[0.0, 0.0], [0.1, 0.42], [0.1, 0.2], [0.3, 0.36], [1.0, 1.3], [1.4, 1.83], [1.8, 2.0], [1.9, 2.27], [2.2, 2.13], [2.4, 2.03]], "other_bands'_tops_eV": ["3.97 (unfinished)", "4.43 (unfinished)", "2.88 (unfinished)"], "proposed_paths_that_gave_no_band": 1, "moved_with_spin": false, "rise_in_the_cell's_pressure_from_start_to_top_GPa": -0.59}}, {"cell": 3, "doubts": ["Some of these results are doubtful; see the notes after them."], "solution_energy_eV": {"PBEsol": 0.94, "RPBE": 1.49}, "barrier_eV": {"PBEsol": 1.09, "RPBE": 1.06}, "top_over_the_element_eV": {"PBEsol": 2.03, "RPBE": 2.55}, "log10_of_the_hop's_rate_per_s": {"100 °C": {"r²SCAN": -2.3, "PBEsol": -1.8, "RPBE": -1.4, "spread": 0.9}, "400 °C": {"r²SCAN": 4.7, "PBEsol": 5.0, "RPBE": 5.2, "spread": 0.5}}, "in_r²SCAN": {"start's_distance_from_the_void_Å": 1.3, "at_the_start": {"neighbours": {"N": {"count": 1, "shortest_Å": 2.05, "mean_Å": 2.05}, "W": {"count": 7, "shortest_Å": 2.58, "mean_Å": 2.9}}, "charge_e": 0.48, "volume_Å³": 14.3, "moment_μB": 0.0, "atoms_near": "N -0.99 0.22 1.79; N -1.09 1.20 -1.74; N 2.08 -1.09 -0.61; W 0.50 1.44 2.08; W -1.22 -2.30 -0.60; N -0.56 -2.28 1.28; W -0.86 2.65 -0.33; W 2.65 -0.03 1.04; N -2.69 -0.85 -0.55; W -2.88 0.46 1.04; N -0.83 -1.56 -2.56; W 0.03 -1.25 2.87; W 1.08 -2.06 -2.14; N 2.28 2.02 0.88; N 1.07 2.91 -1.00; N 1.49 -0.05 -3.07; W -0.62 0.29 -3.45; N -0.47 3.09 1.77"}, "host_atoms_displaced_over_1_Å_at_the_start": {}, "rise_in_the_cell's_pressure_on_insertion_GPa": 2.08, "estimated_change_at_a_relaxed_volume_eV": {"solution_energy": -0.07, "barrier": 0.0}, "at_the_top": {"neighbours": {"N": {"count": 1, "shortest_Å": 1.96, "mean_Å": 1.96}, "W": {"count": 6, "shortest_Å": 2.59, "mean_Å": 2.86}}, "charge_e": 0.53, "volume_Å³": 14.3, "moment_μB": 0.0}, "moving_most_across_the_top": "W, 3.5 Å from the guest", "at_the_end": {"neighbours": {"N": {"count": 2, "shortest_Å": 1.89, "mean_Å": 1.89}, "W": {"count": 5, "shortest_Å": 2.47, "mean_Å": 2.71}}, "charge_e": 0.73, "volume_Å³": 12.5, "moment_μB": 0.0}, "jump_Å": 2.17, "neighbours_left_behind": 4, "other_atoms_that_moved_over_1_Å": ["W 2.0"], "band": [[0.0, 0.0], [0.1], [0.1, 0.45], [0.1, 0.54], [0.0, 0.39], [0.1, 0.41], [0.1, 0.05], [0.6, 0.21], [1.6, 0.34], [2.1, 0.17], [2.2, 0.0]], "other_bands'_tops_eV": ["1.49 (unfinished)", "2.21 (unfinished)", "4.96 (unfinished)", "5.09 (unfinished)"], "moved_with_spin": false, "rise_in_the_cell's_pressure_from_start_to_top_GPa": 0.04}, "notes_on_the_results": {"doubts": ["The motion across the top is chiefly that of other atoms, so the barrier of the hopping atom's own step may differ."]}}, {"cell": 3, "solution_energy_eV": {"r²SCAN": 0.76, "PBEsol": 0.48, "RPBE": 1.05}, "barrier_eV": {"r²SCAN": 1.74, "PBEsol": 1.53, "RPBE": 1.63}, "top_over_the_element_eV": {"r²SCAN": 2.5, "PBEsol": 2.01, "RPBE": 2.68}, "end_over_start_eV": {"r²SCAN": 1.53, "PBEsol": 1.44, "RPBE": 1.4}, "log10_of_the_hop's_rate_per_s": {"100 °C": {"r²SCAN": -10.7, "PBEsol": -7.7, "RPBE": -9.2, "spread": 3.0}, "400 °C": {"r²SCAN": 0.1, "PBEsol": 1.7, "RPBE": 0.9, "spread": 1.6}}, "in_r²SCAN": {"start's_distance_from_the_void_Å": 0.6, "at_the_start": {"neighbours": {"N": {"count": 2, "shortest_Å": 1.95, "mean_Å": 2.05}, "W": {"count": 6, "shortest_Å": 2.52, "mean_Å": 2.81}}, "charge_e": 0.39, "volume_Å³": 14.6, "moment_μB": 0.0}, "host_atoms_displaced_over_1_Å_at_the_start": {"N": 7, "W": 1}, "rise_in_the_cell's_pressure_on_insertion_GPa": 1.96, "estimated_change_at_a_relaxed_volume_eV": {"solution_energy": -0.06, "barrier": -0.05}, "at_the_top": {"neighbours": {"N": {"count": 1, "shortest_Å": 2.21, "mean_Å": 2.21}, "W": {"count": 5, "shortest_Å": 2.48, "mean_Å": 2.75}}, "charge_e": 0.06, "volume_Å³": 16.7, "moment_μB": 0.0}, "moving_most_across_the_top": "the guest", "at_the_end": {"neighbours": {"N": {"count": 1, "shortest_Å": 2.31, "mean_Å": 2.31}, "W": {"count": 6, "shortest_Å": 2.45, "mean_Å": 2.76}}, "charge_e": -0.15, "volume_Å³": 17.1, "moment_μB": 0.0}, "jump_Å": 2.4, "neighbours_left_behind": 6, "other_atoms_that_moved_over_1_Å": ["N 2.2", "N 1.1"], "band": [[0.0, 0.0], [0.1, 0.09], [0.1, 0.15], [0.2, 0.45], [0.2, 0.48], [0.3, 0.11], [0.4, 0.35], [0.5, 1.09], [1.1, 1.26], [1.9, 1.84], [2.4, 1.63]], "other_bands'_tops_eV": ["1.90", "2.01", "2.09", "3.92 (unfinished)"], "moved_with_spin": false, "rise_in_the_cell's_pressure_from_start_to_top_GPa": 0.77}}], "run_times": ["a search for paths on the learned potential PET-MAD-S 1.6 (113 atoms): 6,020 s on 16 vCPUs (AMD EPYC).", "r²SCAN relaxations and elastic bands in our DFT code, for a guest in a void, 12 runs (113 atoms): 849 to 4,626 s each on 16 vCPUs (AMD EPYC, AMD EPYC 9755, Intel Xeon, Intel Xeon 6975P-C).", "searches for saddles and their ends with a learned potential, and not DFT, 10 runs (113 atoms): 60 to 284 s each on one shared H100.", "searches for lower electronic states, and single points in r²SCAN, PBEsol and RPBE, in our DFT code, 4 runs (113 atoms): 2,809 to 5,238 s each on 16 vCPUs (AMD EPYC, Intel Xeon).", "r²SCAN relaxations and elastic bands in our DFT code, for a guest in a void, 7 runs (113 atoms): 35 to 108 s each on one H100.", "a search for paths on the learned potential PET-MAD-S 1.6, 2 runs (113 atoms): 1,711 to 3,323 s each on 4 vCPUs (AMD EPYC, Intel Xeon).", "searches for lower electronic states, and single points in r²SCAN, PBEsol and RPBE, in our DFT code, 4 runs (112 to 113 atoms): 30 to 112 s each on one H100.", "r²SCAN relaxation of an element's crystal in our DFT code (2 atoms): 7 s on 8 vCPUs (AMD EPYC).", "PBEsol relaxation of an element's crystal in our DFT code (2 atoms): 6 s on 8 vCPUs (AMD EPYC).", "RPBE relaxation of an element's crystal in our DFT code (2 atoms): 7 s on 8 vCPUs (AMD EPYC).", "searches for lower electronic states, and single points in r²SCAN, PBEsol and RPBE, in our DFT code (112 atoms): 30 s on one H200."]}